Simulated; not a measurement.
{"formula": "Ca2Cu(PO4)2", "space_group": "C2/m", "property": "orbital make-up of the electronic states", "method": {"name": "r²SCAN+U (U = 3 eV on Cu), with Löwdin's projections of the states", "program": "our DFT code", "known_error": "In our tests on eleven compounds of Cr to Ni, VASP's U, which acts on other orbitals than our DFT code's, gave the d states 1 to 9 points more of the valence edge, in one made the lowest empty state another band's, and moved the d states' centre up by up to 0.4 eV and the anion's p down by up to 0.6 in the five where those were compared, while another choice of orbitals often changes a share by 10 to 60% of itself."}, "notes": ["Our DFT code projects the states on free atoms' orbitals, made orthogonal by Löwdin's method, and our own script averages over energy, so counts and shares are approximate.", "A shell's centre is the mean energy of the middle 80% of its filled states, over all its element's atoms, and its marks are the means around their 10% and 90% points. Its count includes its share of the bonds, so a formally empty shell has one too.", "What a shell has below the lowest energy that is counted, as in the 2s bands of N, O and F, is left out, so its count can be short.", "Energies are from the valence-band top, and states are counted down to −12 eV. A shell may have gaps between its marks, so its centre is a mean and needn't be a level. Weight in a distant band can pull a mark far out, and the centre too.", "The U lowers the filled states of the shell that it acts on and raises the empty ones, so these figures depend on its size.", "The shares of the highest filled and the lowest empty state are means over any states that are degenerate with them. Those within 0.3 eV can differ, since a flatter band nearby can outweigh that state.", "The rest of the states lies in shells that aren't named, such as most elements' outer s, or in no orbital, as between the atoms. Most metals' empty p shells aren't projected on, so their neighbours' counts and shares take in part of that weight.", "The empty d shell of Ca is projected on for the shares, and not for the counts.", "The d shell of Ca is wide enough to take in part of the neighbours' states, so its weight in the filled states can be too high.", "The remaining notes are on the crystal's structure and ground state.", "In our tests on ten oxides and oxychlorides of divalent Cu, the gap in r²SCAN with a U missed measured ones by 0.4 eV on average, and was from 1.0 too narrow to 0.4 too wide.", "r²SCAN+U can choose the wrong magnetic order, or give one to a crystal that really has none."], "caution": "The crystal's structure or ground state is in some doubt; see the notes after the results.", "structure": {"cell": {"a": 11.065, "b": 5.04, "c": 6.31, "beta": 108.67}, "sites": [["Ca", "4i", 0.3336, 0, 0.2768], ["Cu", "2a", 0, 0, 0], ["P", "4i", 0.3476, 0, 0.7801], ["O", "4i", 0.2118, 0, 0.6175], ["O", "4i", 0.4468, 0, 0.6608], ["O", "8j", 0.1374, 0.2543, 0.0628]], "relaxed_in": "r²SCAN+U (U = 3 eV on Cu)", "starting_structure": "a calculated one, made by putting other elements into a structure from the Materials Project or the Crystallography Open Database and relaxing it with the learned potential PET-OMat"}, "values": {"filled_shells": {"Cu 3d": {"electrons_per_atom": 9.2, "centre_eV": -3.33, "lower_mark_eV": -5.6, "upper_mark_eV": -1.8}, "P 3p": {"electrons_per_atom": 1.0, "centre_eV": -5.01, "lower_mark_eV": -6.3, "upper_mark_eV": -2.8}, "O 2p": {"electrons_per_atom": 5.1, "centre_eV": -2.81, "lower_mark_eV": -6.2, "upper_mark_eV": -0.7}}, "shares_within_0.3_eV_of_the_valence_band_top_percent": {"O 2p": 81, "Cu 3d": 15, "Ca 3d": 1, "the rest": 3}, "shares_within_0.3_eV_of_the_conduction_band_bottom_percent": {"Cu 3d": 66, "O 2p": 27, "P 3p": 1, "Ca 3d": 1, "the rest": 6}, "shares_of_the_highest_filled_state_percent": {"O 2p": 83, "Cu 3d": 14, "Ca 3d": 1, "the rest": 2}, "shares_of_the_lowest_empty_state_percent": {"Cu 3d": 68, "O 2p": 24, "P 3p": 1, "Ca 3d": 1, "the rest": 6}}, "ground_state": {"method": "r²SCAN+U", "program": "our DFT code", "energy_above_hull_meV_per_atom": 10, "magnetic_order": "antiferromagnetic"}, "notes_on_the_results": {"notes": ["The remaining notes are on the crystal's structure and ground state.", "The electrons with a U may settle in several states, and this is the lowest that a search found in this cell."]}, "run_times": {"this_property": ["Our DFT code, r²SCAN+U single point with density of states, 2 runs (26 atoms, 75 k-points, 600-point k-mesh for the density of states, spin-polarised): 5.5 to 7.4 min each on 16 vCPUs (AMD EPYC).", "Of these, the runs added for the analysis of the shells (methods run: r²SCAN+U) used 2.0 vCPU-hours.", "Of these, the runs added for the analysis of the band edges (methods run: r²SCAN+U) used 87 vCPU-minutes.", "A calculation may also rest on runs that weren't added for it."]}}